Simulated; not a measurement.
{"film": "amorphous In–Ga–Zn oxide (In:Ga:Zn = 1:4:1)", "defect": "an oxygen vacancy", "method": "Plane-wave PAW DFT in VASP 6.6.1, with the potentials In_d, Ga_d_GW, Zn, O and H, at 450 eV, in a periodic amorphous cell of about 72 metal atoms, made self-consistent at the one k-point (¼, ¼, ¼). Each run begins with a rough one in PBEsol, which in a charged cell gives a BRMIX warning, as it starts from neutral atoms. Every run is a single point at a structure that r²SCAN relaxed in our DFT code, in a cell that a learned potential had quenched. A defect's structure is a minimum from a search about one site. It needn't be the lowest there, nor its charge the stable one. The cell has one defect for about 100 O, and a uniform background cancels any charge. Its O are matched to the perfect film's by the least movement, which also names any vacant site, and a distance from the defect is from the nearest of that site and its H. r²SCAN and LAK are meta-GGAs, and HSE06 is a screened hybrid. A quadrupole coupling, as NMR sees it, is C_Q = eQV_zz/h, where V_zz is the largest principal value in size of the electric field gradient at the nucleus, with the atoms at rest and no spin. η is that tensor's asymmetry, from 0 to 1, and near 1 the sign of C_Q means little. Q is 2.85783 for ²H, −25.58 for ¹⁷O, 772 for ¹¹⁵In, 107 for ⁷¹Ga and 122 for ⁶⁷Zn, in mb (Pyykkö, Mol. Phys. 116, 1328, 2018), the last good to 8%. The cores are frozen, so their polarisation is left out. The atoms described are any H, any hydroxyl's O, the nearest metal to any H on metal and, where electrons are trapped, the nearby metal or pair of metals whose spheres gain most s electrons in r²SCAN. Beside an H, those must also match the metals that hold the electrons in our DFT code. If that leaves no O or no metal, the most changed one is added, which is that within 4 Å whose 1s level the defect moves most, up or down. In, Ga and Zn count as bonded to O within 2.65, 2.35 and 2.5 Å, and to H within 2.45, 2.2 and 2.25, and H to O within 1.3.", "film's_making": "The film is modelled by 8 cubic, periodic and stoichiometric cells of 174 atoms, with no surface and no hydrogen of their own. A learned potential cooled each from a melt, at 10 K/ps from 1,900 to 700 K, at no pressure. r²SCAN relaxed the cells to zero pressure, though a cube keeps a shear stress of about 1 GPa, and aged them: it put a vacancy (neutral, and +2) or a proton at each O, or a hydride beside each metal atom, relaxed, undid that and relaxed again, and kept any form that was over 0.04 eV lower with no O–O or metal–metal bond. A wider search can still find lower ones. A sputtered or ALD film isn't made so, and its structure may differ.", "known_errors": "Against PySCF's r²SCAN with all electrons in 11 small molecules, the gradients at In, Ga and Zn were on average 10 to 12% too small with the usual potentials, and 2 to 4% with semicore ones, which free the next s and p shells. With either they were about 4% too small at O, and 3% too large at H. In four cells of amorphous InGaZnO₄, semicore potentials raised In's by 10%, Ga's by 9% and Zn's by 4%. No value here is corrected for that. In five defects' cells with the usual potentials, a cutoff of 600 eV or four k-points moved an element's in r²SCAN by under 1% on average. No larger cell was tried, and no second code has repeated a film.", "lab_check": "Against seven measured couplings of Zn, Ga and O in crystalline oxides and hydroxides, r²SCAN's median miss was 20%, which misses our bar of 15%, LAK's 20% and HSE06's 18%. r²SCAN's were 20 to 26% too small at three Ga, 43% at the one Zn, and up to 17% too large at three O. With semicore potentials, which we tried afterwards, its median miss was 18%. We found none at In or H, or in a film.", "series": "Quadrupole couplings: oxygen vacancies in amorphous In–Ga–Zn oxide (In:Ga:Zn = 1:4:1)", "cell": {"name": "cell 6, site 126", "atoms_with_no_defect": "In12 Ga48 Zn12 O102", "side_Å": 13.08, "film's_density_g/cm³": 5.53}, "charge": "+2", "metals_about_the_vacant_site_in_the_perfect_film": "Ga2Zn", "atoms_within_4_Å_of_the_defect_or_described_below,_by_their_numbers_in_this_cell,_xyz_in_Å": "the vacant site: 0.00 0.00 0.00; Ga 48: -1.67 0.43 -1.10; O 149: -0.25 -0.07 -2.17; O 126: -2.07 0.29 0.67; Ga 22: 1.43 -0.69 -1.69; O 118: 2.41 0.47 -0.62; Ga 58: -1.45 -1.01 1.85; Zn 68: 0.44 1.67 2.03; O 116: -0.90 -2.49 0.96; O 143: -0.42 0.19 2.82; O 160: 1.31 -2.48 -1.35; O 101: -1.70 2.25 -1.47; O 151: 0.40 3.26 0.76; In 10: 1.14 -3.17 0.69; O 109: 2.70 -1.79 1.16; O 135: -2.77 -0.80 -1.95; O 100: 2.37 1.64 2.01; O 168: 0.87 2.80 -2.22; Ga 31: 3.68 -0.50 0.32; Zn 61: 0.00 1.46 -3.45; Ga 54: -0.50 3.62 -0.90; O 166: 2.22 0.02 -3.22", "about_this_form": ["A wider search in r²SCAN has since found a lower form at this site and charge.", "The film doesn't go back once this defect is undone, so its changes include a lasting rearrangement."], "nuclei": [{"nucleus": "¹⁷O of atom 149", "is": "the most changed O within 4 Å", "neighbours_(and_how_many_O_each_metal_has)": "Ga at 1.84 Å (4 O), Ga at 1.86 Å (4 O), Zn at 2.01 Å (4 O)", "from_the_defect_Å": 2.18, "in_the_perfect_film": "Zn at 1.95 Å (5 O), Ga at 1.98 Å (5 O), Ga at 1.99 Å (5 O), Ga at 2.02 Å (5 O)", "moved_from_there_Å": 0.47, "in_the_perfect_film_in_r²SCAN": {"C_Q_MHz": -1.96, "η": 0.81}, "C_Q_MHz": {"r²SCAN": 3.82, "LAK": 3.64, "HSE06": 3.95}, "η": {"r²SCAN": 0.25, "LAK": 0.2, "HSE06": 0.3}}, {"nucleus": "⁶⁷Zn of atom 68", "is": "the most changed metal within 4 Å", "neighbours": "O at 1.88, 1.93, 2.04 and 2.09 Å; nearest metal Ga at 2.93 Å", "from_the_defect_Å": 2.67, "in_the_perfect_film": "O at 1.92, 1.95, 1.97 and 2.07 Å; nearest metal Ga at 3.06 Å", "moved_from_there_Å": 0.8, "in_the_perfect_film_in_r²SCAN": {"C_Q_MHz": -20.7, "η": 0.8}, "C_Q_MHz": {"r²SCAN": 27.0, "LAK": 27.4, "HSE06": 27.7}, "η": {"r²SCAN": 0.81, "LAK": 0.8, "HSE06": 0.85}}], "other_atoms_within_4_Å": {"columns": "the atom (and its neighbours), its distance from the defect in Å, C_Q in MHz in the perfect film in r²SCAN, the same here in r²SCAN, LAK and HSE06, and η here in r²SCAN", "rows": ["Ga 48 (4 O, was 5 O) 2.05 -7.5 25.1 25.0 25.8 0.21", "O 126 (InGa2, was In2Ga2) 2.19 3.05 5.82 5.46 6.03 0.23", "Ga 22 (4 O, was 5 O) 2.32 9.0 17.7 17.7 18.3 0.73", "O 118 (InGa2) 2.53 5.16 4.82 4.57 4.95 0.62", "Ga 58 (4 O) 2.56 25.1 -21.6 -21.6 -22.6 0.73", "O 116 (InGa2) 2.82 6.11 6.09 5.67 6.30 0.47", "O 143 (Ga2Zn) 2.85 5.16 5.28 5.02 5.40 0.09", "O 160 (In2Ga) 3.11 5.88 6.47 5.96 6.73 0.18", "O 101 (Ga2Zn) 3.18 6.36 6.13 5.88 6.23 0.62", "O 151 (InGa2Zn) 3.37 -1.55 -2.11 -1.96 -2.24 0.52", "In 10 (5 O) 3.44 179 209 206 221 0.77", "O 109 (InGa2) 3.44 4.93 5.07 4.60 5.38 0.44", "O 135 (InGa2) 3.48 4.22 5.48 5.13 5.70 0.08", "O 100 (InGaZn) 3.51 -3.93 -3.42 -3.23 -3.58 0.86", "O 168 (InGa2Zn) 3.68 2.19 -2.26 -2.16 -2.33 0.84", "Ga 31 (4 O) 3.73 -12.3 11.4 11.3 11.6 0.64", "Zn 61 (4 O, was 5 O) 3.74 20.2 20.2 20.8 20.6 0.75", "Ga 54 (5 O) 3.76 10.1 9.8 10.1 10.4 0.79", "O 166 (InGa2, was InGa2Zn) 3.91 4.09 4.28 4.03 4.45 0.46"]}, "run_times": ["r²SCAN ground state, with core levels and field gradients, in VASP, 2 runs (173 to 174 atoms): 579 to 1,046 s each on 16 vCPUs (AMD EPYC, Intel Xeon).", "LAK ground state, with core levels and field gradients, in VASP (173 atoms): 741 s on 16 vCPUs (AMD EPYC).", "HSE06 ground state, with core levels and field gradients, in VASP (173 atoms): 7,383 s on 16 vCPUs (Intel Xeon)."]}